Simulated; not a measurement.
{"formula": "CuFe2S3", "space_group": "Pnma", "property": "the elastic constants, and the bulk, shear and Young's moduli", "method": {"name": "small strains, starting from the crystal as relaxed in rVV10", "program": "VASP 6.6.1", "run_in": "rVV10", "as_run": ["VASP strained the relaxed crystal, in rVV10."], "in_general": "The cell is strained slightly along each independent direction, its atoms are relaxed, and the elastic constants are read from the stresses, in the ground state's own method and magnetic order. The moduli are Hill's means for a dense polycrystal at 0 K. They say how a perfect crystal gives at first, and nothing of when it yields or breaks. Our DFT code, VASP or ABINIT gives the forces and stresses, and our own scripts fit the constants to them. Outside our DFT code they also relax the atoms, and they correct VASP's stress for its cutoff."}, "notes": ["VASP strained the relaxed crystal, in rVV10."], "structure": {"cell": {"a": 6.257, "b": 10.998, "c": 6.363}, "sites": [["Cu", "4c", 0.1172, 0.25, 0.0782], ["Fe", "8d", 0.13, 0.0849, 0.5811], ["S", "4c", 0.2512, 0.25, 0.4139], ["S", "8d", 0.2328, 0.5836, 0.4039]], "relaxed_in": "rVV10", "starting_structure": "a measured one from the Crystallography Open Database"}, "values": {"bulk_modulus_in_GPa": 67, "shear_modulus_in_GPa": 23, "Young's_modulus_in_GPa": 62}, "notes_on_the_results": {"notes": ["Elastic constants in GPa (atoms relaxed under strains of about 1%, x along a and y in the plane of a and b): C₁₁ = 112, C₁₂ = 50.3, C₁₃ = 45.4, C₂₂ = 99.1, C₂₃ = 51.8, C₃₃ = 99.1, C₄₄ = 25.1, C₅₅ = 20.4, C₆₆ = 17.0.", "A polycrystal, by Hill's mean: bulk modulus 67.2 GPa, shear modulus 22.9 GPa, Young's modulus 61.7 GPa, Poisson's ratio 0.35."]}, "run_times": {"this_calculation": ["The learned potential PET-OMat, finite-difference Hessian to precondition DFT's relaxation, 7 runs (24 atoms): 11 to 14 s each on 4 vCPUs (AMD EPYC), summing to 85 s.", "VASP, rVV10 relaxation in a fixed cell for the elastic constants, 7 runs (24 atoms, 486 k-points, spin-polarised): from 94 min (2 steps) to 8.5 h (5 steps) on 32 vCPUs, summing to 30 h.", "Together these used 967 vCPU-hours."]}}